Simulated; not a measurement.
{"formula": "SrCuF4", "space_group": "I4/mcm", "property": "electric field gradients and quadrupole couplings", "method": {"name": "r²SCAN", "program": "dft", "known_error": "In our tests on 74 crystals, none a known magnet or with a U, 83 quadrupole couplings lay typically 10% from the measured ones, but small ones can be far off, and in four salts with nearly degenerate d orbitals Fe's Mössbauer splittings were mostly 1.6 to 3 times too large."}, "notes": ["The gradients are for atoms at rest. Vzz is the tensor's principal value of largest size. A coupling is the size of eQVzz/h, for the isotope's tabulated quadrupole moment Q (Stone, IAEA, INDC(NDS)-0833, 2021).", "The gradients are those of the magnetic state, whose order, uneven filling of the orbitals or slight distortion can give a site a gradient or an asymmetry that the structure's symmetry forbids. Where it makes a site's atoms differ, the largest is given. An NQR line leaves out the hyperfine field of that order, which would split it.", "The remaining notes are on the crystal's structure and ground state.", "r²SCAN can choose the wrong magnetic order, or give one to a crystal that really has none."], "caution": "The crystal's structure or ground state is in some doubt; see the notes after the results.", "structure": {"cell": {"a": 5.66, "c": 10.592}, "sites": [["Sr", "4a", 0, 0, 0.25], ["Cu", "4d", 0, 0.5, 0], ["F", "16l", 0.1697, 0.6697, 0.124]], "relaxed_in": "r²SCAN", "starting_structure": "a measured one from the Crystallography Open Database"}, "values": {"sites": {"Sr": {"Vzz_1e21_V_per_m2": 3.07, "asymmetry": 0.0, "isotope": "87Sr", "quadrupole_coupling_size_MHz": 22.7, "highest_NQR_line_MHz": 3.78}, "Cu": {"Vzz_1e21_V_per_m2": -12.9, "asymmetry": 0.04, "Vzz_axis": "at right angles to c", "isotope": "63Cu", "quadrupole_coupling_size_MHz": 68.8, "highest_NQR_line_MHz": 34.4}, "F": {"Vzz_1e21_V_per_m2": 8.7, "asymmetry": 0.32}}}, "ground_state": {"method": "r²SCAN", "program": "dft", "energy_above_hull_meV_per_atom": 0, "magnetic_order": "antiferromagnetic"}, "notes_on_the_results": {"notes": ["By Löwdin's projections, Cu's d orbitals hold 9.18 electrons, and dxy + dx²−y² − (dxz + dyz)/2 − dz² is −0.70, with z along the axis of Vzz. These counts move charge from anions to cations, so they compare only between sites with like neighbours, and to about 0.03 electron. A positive imbalance makes Vzz more positive, but uneven p orbitals, which aren't counted, often outweigh it.", "The remaining notes are on the crystal's structure and ground state.", "Learned potentials relaxed some other structures of this formula and put them higher, and DFT didn't calculate them, so one may still be lower.", "Without a U, the gap in r²SCAN of a compound with moments on an open d shell can be several times too narrow."]}, "run_times": {"this_property": ["r²SCAN single point with electric field gradients (24 atoms, 128 k-points, spin-polarised): 15 s on 16 vCPUs (AMD EPYC).", "r²SCAN single point (24 atoms, 128 k-points, spin-polarised): 32 s on 16 vCPUs (Intel Xeon).", "Together these used 13 vCPU-minutes."]}}